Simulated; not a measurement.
{"formula": "K3Cd2SbO6", "space_group": "C2/m", "property": "point defect", "of": {"defect": "K vacancy", "site": ["K", "4g", 0, 0.324, 0]}, "method": {"name": "HSE06 supercell at one k-point, with the atoms held where r²SCAN left them after a search in PBEsol, and corrected for its size", "program": "VASP 6.6.1, with our DFT code for the band gap and the permittivities, and pydefect 0.10.1 for the correction", "known_error": "This sort of defect wasn't checked systematically, but donors' levels deeper than 0.1 eV were 0.3 eV from measured ones on average, and anion vacancies' 0.5 eV; it binds localised holes less deeply than our study in r²SCAN, by up to 2 eV in the widest gaps."}, "notes": ["Charges from +1 to −1 were calculated, in a supercell of 60 atoms whose images lie 9.8 Å apart. There, at one mean-value k-point, away from Γ, VASP relaxed eleven defect structures with PBEsol, and then, with r²SCAN, the best at each charge that the defect held. A relaxation stops, often at its first step in the second functional, once it is predicted to gain under 4 meV more in the first or 8 meV in the second, and that gain is counted. One that runs out of steps may have up to 50 meV left. The size correction (after Kumagai and Oba) uses a static permittivity of 7.8 to 11.8 by axis. Of two sites it is on the one that is lowest at a charge of −1, by 0.02 eV in PBEsol. Its other charges were started only there, and on another site its levels may differ.", "VASP then ran HSE06 on three of the defect's structures and on the perfect cell, with the atoms held. Those are the states that were stable in r²SCAN or might become so, and the hybrid hasn't tested any other charge. The valence-band top is the perfect cell's highest level, moved by r²SCAN's step from its k-point to the true top, and the gap of 3.3 eV is HSE06's by our DFT code. These values leave out spin–orbit coupling, which hardly changes the ground state's gap.", "The remaining notes are on the crystal's structure and ground state.", "The gap of an oxide of Zn, Cd, In or tetravalent Sn in r²SCAN is often half the real one."], "caution": "Some of these results are doubtful; see the notes after them.", "structure": {"cell": {"a": 5.797, "b": 10.029, "c": 6.353, "beta": 107.64}, "sites": [["K", "2a", 0, 0, 0], ["K", "4g", 0, 0.324, 0], ["Cd", "4h", 0, 0.1659, 0.5], ["Sb", "2d", 0, 0.5, 0.5], ["O", "4i", 0.2735, 0, 0.6895], ["O", "8j", 0.2084, 0.3542, 0.6859]], "relaxed_in": "r²SCAN", "starting_structure": "a calculated one from the Alexandria database"}, "values": {"host_band_gap_eV": 3.33, "stable_charges": null, "transition_levels": [{"charges": "+1/0", "above_valence_band_eV": null, "below_conduction_band_eV": null}, {"charges": "0/-1", "above_valence_band_eV": null, "below_conduction_band_eV": null}]}, "ground_state": {"method": "r²SCAN", "program": "our DFT code", "energy_above_hull_meV_per_atom": 0, "magnetic_order": "none"}, "notes_on_the_results": {"notes": ["As the Fermi level rises through the gap, the defect's charge seems to go from +1 to 0, then −1. (+1/0) isn't settled: at a charge of 0, the study in r²SCAN, with self-interaction taken out, traps its hole, and the hybrid binds it less than that study does, and by under 0.6 eV if at all, on a structure from that study. The charge of +1 may not be stable at all, since the state at a charge of 0 may lie lower. (0/−1) isn't settled: at a charge of 0, the study in r²SCAN, with self-interaction taken out, traps its hole, and the hybrid binds it less than that study does, and by under 0.6 eV if at all, on a structure from that study. Whatever that state's energy, the charges +1 and −1 cross 0.46 eV above the valence-band top and 2.86 eV below the conduction-band bottom, so the acceptor level is at least that deep.", "Counting from the valence-band top, the study from r²SCAN's energies, in the same gap, has (0/−1) at 0.86 eV. That study's energy at a charge of 0 isn't plain r²SCAN's, whose self-interaction tends to spread a carrier. The trapped hole's energy is taken from its orbital, as calculated in the same structure without that carrier.", "At a charge of −1, its 6 nearest O (at first 2.64 to 2.83 Å away) move about 0.05 Å outwards. At a charge of +1, its 6 nearest O (at first 2.64 to 2.83 Å away) move by up to 0.1 Å outwards and 0.7 Å inwards, and two O have formed a bond of 1.54 Å.", "With self-interaction taken out, the study in r²SCAN traps a hole 0.86 eV from the valence-band top, at a charge of 0. Methods can differ by half an eV or more on such a carrier, even on one structure.", "These further numbers aren't settled. A state at a charge of 0 isn't counted, since a carrier is bound less than in r²SCAN with its self-interaction taken out. If it is counted, then by HSE06's own states, at +1, 0 and −1, (+1/0) lies 0.44 eV above the valence-band top, and (0/−1) lies 0.48 eV above the valence-band top. The energy of so spread a hole depends on the cell. At its one k-point, the perfect crystal's highest filled level lies 0.06 eV below the valence-band top, and the hole gains up to 0.15 eV by exchange with itself.", "No starting structure put a second hole into the first one's distortion, so a state with two may lie lower than any here, which would deepen its level or add one.", "HSE06 often makes so wide a gap too narrow, by a few tenths of an eV or, in the widest, by over 2 eV, so levels may lie further from one edge or both than is given, and one just inside the true gap may be missed."]}, "run_times": {"this_property": ["Our DFT code, r²SCAN single point (12 atoms, 60 k-points): 20 s on 4 vCPUs (Intel Xeon Platinum 8259CL).", "Our DFT code, HSE06 single point with band energies (12 atoms, 63 k-points, bands at 4 k-points): 2.4 min on 16 vCPUs (Intel Xeon).", "Our DFT code, r²SCAN single point with band energies (12 atoms, 5×5×5 k-mesh, bands at 4 k-points): 20 s on 4 vCPUs (Intel Xeon).", "Our DFT code, r²SCAN DFPT Γ-point phonons, permittivity and Born charges with their ground state (12 atoms, 100 k-points, further k-points of its own for the field's response): 39 s on 16 vCPUs (Intel Xeon).", "pydefect, finite-size charge corrections, 20 runs: 1 to 3 s each on 4 vCPUs (AMD EPYC), summing to 40 s.", "Its runs, timed or not, include those on the perfect crystal, and the semilocal search for the defect's structures."]}}